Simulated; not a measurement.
{"material": "amorphous As₃₀Se₅₀Te₂₀", "nominal_atomic_percent": {"As": 30.0, "Se": 50.0, "Te": 20.0}, "how_its_cells_were_made": "A learned potential (a NEP) cooled 6 melts of about 100 atoms (starting temperature 1200 K) at 0.7 K/ps, under 0.3 GPa, and another, PET-MAD, annealed them. VASP, in r²SCAN+rVV10 without spin, then relaxed each glass's atoms and volume at 0 K. The melts were cooled under a load, which was chosen to bring six trial glasses near their measured densities. So fast a quench leaves more disorder than a real glass has, and the composition may really crystallise or unmix.", "cells": 6, "density": {"method": "The volume that VASP's r²SCAN+rVV10 gave after the learned potential's quench.", "known_error": "It was about 4% under the measured density in 32 chalcogenide glasses and films.", "g_per_cm3": 4.72}, "thermal_conductivity": {"method": "Calculated by the harmonic theory of Allen and Feldman, in r²SCAN+rVV10 without spin, by our plane-wave PAW DFT code. That relaxed each cell's atoms again at its volume, to 0.003 eV/Å, and found its force constants by perturbation theory, at 300 eV and Γ. They were interpolated to 4×4×4 wavevectors, with the long-ranged forces of the Born charges. Those forces are left out in cells 1, 3 and 5, and the levels there are smeared by 0.05 eV. A mode's diffusivity sums its couplings to the others by the heat flux, and we gave that sum's delta function a Gaussian's standard deviation of 0.34 meV, which is four spacings of the lower half of the modes. The modes have Bose–Einstein statistics, and the structure is frozen at every temperature. Anharmonicity, the long free paths of sound waves, any electrons' heat and a film's interfaces are left out.", "known_error": "It usually reads low, and it failed its check on changes. For about 35 chalcogenide glasses and films at room temperature, it gave a median of about 0.75 of the measured value, and 0.6 to 1.15 for eight in ten. Most bulk selenides read about 0.7, as did Ge₂Sb₂Te₅, the best-measured film, while one laboratory's films and two Te-rich glasses mostly read high. It followed the changes among bulk Ge–Ga–Se glasses, but among like tellurides it did worse than assuming none. Other temperatures are unchecked, and many such glasses soften or crystallise below 600 K.", "numerical_tests": "In tests on about ten chalcogenide cells, another k-point moved the value at 300 K by up to 4%, and the recommended 500 eV by about 1% at most. Leaving out the Born charges' forces lowered it by 2 to 6%. VASP's force constants, with our own sum, gave 7% more in one cell. Twice the atoms moved GeSe₂'s by −1 ± 3%.", "cautions": ["Some of these results are doubtful; see the notes after them."], "at_300_k_w_per_m_k": 0.145, "its_standard_error_over_the_cells": 0.002, "by_cell_at_300_k_w_per_m_k": {"1": 0.151, "2": 0.14, "3": 0.142, "4": 0.148, "5": 0.144, "6": 0.143}, "thermal_diffusivity_at_300_k_mm2_per_s": 0.112, "by_temperature_w_per_m_k": {"100 K": 0.133, "150 K": 0.14, "200 K": 0.143, "250 K": 0.144, "300 K": 0.145, "400 K": 0.146, "500 K": 0.146, "600 K": 0.146}, "notes_on_the_results": {"cautions": ["In cells 2 and 4, some interpolated modes away from Γ are imaginary, and are left out.", "Cell 3: Its response to a field was very uneven, or off by over 10% by the program's estimate, so it was run again without the field."]}}, "minimum_thermal_conductivity": {"method": "Cahill and Pohl's formula, for comparison, with the speeds of sound from Voigt's averages of VASP's r²SCAN+rVV10 elastic constants. For those a learned potential proposed how the ions follow a strain.", "known_error": "It reads high. For about 35 chalcogenides, the value at 300 K was a median 1.3 times the measured one, and 1.1 to 2.1 for eight in ten. Such cells' Young's moduli average about 14% under the measured ones, so the speeds are probably a little low.", "longitudinal_and_transverse_speeds_km_per_s": [2.13, 1.15], "at_300_k_w_per_m_k": 0.25, "at_high_temperature_w_per_m_k": 0.25}, "thermodynamics": {"method": "Our harmonic sums over the same r²SCAN+rVV10 modes of our DFT code, at constant volume.", "known_error": "They weren't checked against measurements. They leave out anharmonicity, expansion, the glass transition and the configurational entropy.", "heat_capacity_j_per_g_k": {"100 K": 0.21, "150 K": 0.244, "200 K": 0.26, "250 K": 0.268, "300 K": 0.273, "400 K": 0.278, "500 K": 0.281, "600 K": 0.282}, "vibrational_entropy_at_300_k_j_per_k_and_mole_of_atoms": 44.3, "zero_point_energy_mev_per_atom": 23.7}, "vibrations": {"method": "Our sums over the same harmonic r²SCAN+rVV10 modes and Allen–Feldman diffusivities of our DFT code, with the cells pooled. A participation ratio is 1 where all atoms share a mode's energy equally.", "known_error": "They weren't checked against measurements. In four cells of various glasses, VASP's wavenumbers agreed within about 5 cm⁻¹ (root mean square). So small a cell describes the lowest band poorly, and overstates a localised mode's participation ratio.", "columns": ["per cent of the modes", "their mean diffusivity in mm²/s", "per cent of the conductivity at 300 K", "their mean participation ratio at Γ", "per cent of the infrared intensity at Γ, by the Born charges of cells 2, 4 and 6"], "by_wavenumber_per_cm": {"0 to 20": [3.5, 0.427, 13.8, 0.39, 0.3], "20 to 40": [10.7, 0.259, 25.7, 0.46, 1.7], "40 to 60": [12.2, 0.19, 21.5, 0.47, 2.8], "60 to 80": [11.8, 0.141, 15.4, 0.45, 3.7], "80 to 100": [10.7, 0.101, 9.9, 0.4, 5.6], "100 to 120": [7.8, 0.067, 4.8, 0.29, 6.3], "120 to 140": [4.9, 0.031, 1.4, 0.18, 3.3], "140 to 160": [2.2, 0.011, 0.2, 0.07, 3.4], "160 to 180": [2.7, 0.012, 0.3, 0.06, 8.6], "180 to 200": [4.8, 0.028, 1.2, 0.12, 16.8], "200 to 220": [7.6, 0.035, 2.3, 0.17, 23.0], "220 to 240": [8.4, 0.026, 1.9, 0.17, 11.6], "240 to 260": [7.9, 0.02, 1.3, 0.15, 7.9], "260 to 280": [4.3, 0.016, 0.6, 0.12, 3.6], "280 to 300": [0.6, 0.005, 0.0, 0.06, 1.4]}}, "dielectric_response": {"method": "Perturbation theory in r²SCAN+rVV10 by our DFT code, on one shifted k-point, with the ions' part from the harmonic modes at Γ. One soft mode can dominate that part in a cell, so these are medians over cells 2, 4 and 6.", "known_error": "These weren't checked against measurements, and defect levels in a quenched cell's gap can inflate them. In 99 chalcogenide cells the electronic constant was a median 6% above that of a method in VASP, and the static one 9%. In cells 2, 4 and 6, the program warned that the k-points may be too few for this response.", "electronic_dielectric_constant": 9.86, "static_dielectric_constant": 15.2, "mean_born_charges_e": {"As": 1.88, "Se": -1.31, "Te": 0.4}}, "run_times": ["r²SCAN+rVV10 relaxation, perturbation theory and Allen–Feldman sums in our DFT code, 3 runs (100 atoms): 946 to 1,262 s each on 16 vCPUs (AMD EPYC).", "r²SCAN+rVV10 relaxation, perturbation theory with a field and Allen–Feldman sums in our DFT code, 4 runs (100 atoms): 1,078 to 1,352 s each on 16 vCPUs (AMD EPYC)."]}